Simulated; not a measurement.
{"formula": "Ca10O(PO4)6", "space_group": "P-6", "property": "Pockels effect", "method": {"name": "r²SCAN perturbation theory for χ⁽²⁾, the Raman tensors, the Born charges and the vibrations at Γ, in a clamped cell at 0 K and at low optical frequency", "program": "The DFT code, with our own scripts for combining those by Veithen, Gonze and Ghosez's formula", "known_error": "In our tests of χ⁽²⁾, from which the electrons' part follows, on 17 crystals with gaps over 1.5 eV in r²SCAN, a main entry was typically 15% from the one measured with infrared light and at worst 3 times it, in NaNO₂, and small entries were far rougher."}, "notes": ["The electrons' response keeps r²SCAN's own gap, which is about 3.5 eV on its k-mesh, though a mesh can miss the band edges. The electrons' part of r doesn't rest on the vibrations, and is given for its own best directions.", "The remaining notes are on the crystal's structure and ground state.", "The gap in r²SCAN is typically 20 to 30% too narrow, by our tests."], "structure": {"cell": {"a": 9.463, "c": 6.844}, "sites": [["Ca", "2g", 0, 0, 0.2443], ["Ca", "2h", "1/3", "2/3", 0.247], ["Ca", "3j", 0.4413, 0.103, 0], ["Ca", "3k", 0.3953, 0.3407, 0.5], ["P", "3j", 0.0794, 0.7143, 0], ["P", "3k", 0.0226, 0.3029, 0.5], ["O", "1e", "2/3", "1/3", 0], ["O", "3j", 0.0099, 0.83, 0], ["O", "3j", 0.1918, 0.4595, 0], ["O", "3k", 0.0906, 0.8836, 0.5], ["O", "3k", 0.1459, 0.4875, 0.5], ["O", "6l", 0.0242, 0.6049, 0.1831], ["O", "6l", 0.3405, 0.0911, 0.3213]], "relaxed_in": "r²SCAN", "starting_structure": "a calculated one from the Materials Project"}, "values": {"largest_r_pm_per_V": null, "largest_n3r_pm_per_V": null, "largest_n3r_over_the_permittivity_along_the_field_pm_per_V": null, "largest_electrons_part_pm_per_V": 0.54, "refractive_indices_for_light_polarised": {"across c": 1.672, "along c": 1.677}}, "measured": ["Measured on Ca10(PO4)6O (voelckerite (apatite group)): refractive index 1.633 (at 589 nm)."], "ground_state": {"method": "r²SCAN", "program": "dft", "energy_above_hull_meV_per_atom": 3, "magnetic_order": "none"}, "notes_on_the_results": {"notes": ["No r is given. A vibration at Γ is imaginary, at 61i cm⁻¹, so in r²SCAN the crystal would distort, unless zero-point motion or heat holds it. The ions' response is given only at a minimum. That vibration's kinetic energy is 73% O and 24% Ca."]}, "run_times": {"this_property": ["r²SCAN DFPT Raman tensors and χ⁽²⁾ with their ground state (41 atoms, 12 k-points, further k-points of its own for the field's response): 2.1 min on 16 vCPUs (AMD EPYC).", "r²SCAN DFPT Γ-point phonons, permittivity and Born charges with their ground state (41 atoms, 36 k-points, further k-points of its own for the field's response): 4.9 min on 16 vCPUs (AMD EPYC).", "Together these used 1.9 vCPU-hours."]}}